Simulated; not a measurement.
{"formula": "FeNbO3F", "space_group": "P2_1/m", "property": "band gap", "method": {"name": "HSE06, without phonons or spin–orbit coupling", "program": "dft", "known_error": "In our tests on 44 magnetic insulators of 3d metals, HSE06 missed the measured gap, mostly an edge of absorption, by 0.7 eV on average, and was usually too wide."}, "notes": ["Whether the gap is direct is judged in the zone of the magnetic cell, which is twice as large as the crystal's primitive cell and folds its bands.", "Excitations within a partly filled d shell can absorb light far below this gap.", "The remaining notes are on the crystal's structure and ground state.", "r²SCAN+U can choose the wrong magnetic order, or give one to a crystal that really has none."], "values": {"band_gap_eV": 2.74, "gap_type": "indirect", "least_direct_gap_eV": 2.78, "sizes_of_the_largest_moments_within_atomic_spheres_μB": {"Fe": 3.37}}, "structure": {"cell": {"a": 6.462, "b": 3.692, "c": 6.758, "beta": 111.6}, "sites": [["Fe", "2e", 0.1399, 0.25, 0.1978], ["Nb", "2e", 0.3297, 0.25, 0.78], ["O", "2e", 0.0936, 0.25, 0.8852], ["O", "2e", 0.1884, 0.25, 0.4995], ["O", "2e", 0.581, 0.25, 0.1406], ["F", "2e", 0.6473, 0.25, 0.7534]], "relaxed_in": "r²SCAN+U (U = 2.5 eV on Fe)", "starting_structure": "a calculated one from the Open Quantum Materials Database"}, "ground_state": {"method": "r²SCAN+U", "program": "dft", "energy_above_hull_meV_per_atom": 26, "band_gap_eV": 2.22, "magnetic_order": "antiferromagnetic"}, "notes_on_the_results": {"notes": ["The remaining notes are on the crystal's structure and ground state.", "The crystal's relaxation began in space group P-1 with 12 atoms in the primitive cell, and ended within 0.03 Å of the higher symmetry of space group P2_1/m."]}, "run_times": {"this_property": ["HSE06 single point with band energies (24 atoms, 24 k-points, bands at 6 k-points, spin-polarised): 85 s on 16 vCPUs (AMD EPYC)."]}}